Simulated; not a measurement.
{"formula": "Rb3Na2CuP2", "space_group": "P6_3/mmc", "property": "electric field gradients and quadrupole couplings", "method": {"name": "r²SCAN+rVV10", "program": "dft", "known_error": "In our tests on 74 crystals, 83 quadrupole couplings of various elements lay typically 10% from the measured ones, and within 25% four times in five, though small ones can be far off."}, "notes": ["The gradients are for atoms at rest. Vzz is the tensor's principal value of largest size. A coupling is the size of eQVzz/h, for the isotope's tabulated quadrupole moment Q (Stone, IAEA, INDC(NDS)-0833, 2021). A site's number counts its element's sites in the structure's order."], "caution": "The crystal's structure or ground state is in some doubt; see the notes after the results.", "structure": {"cell": {"a": 5.338, "c": 18.992}, "sites": [["Rb", "2c", "1/3", "2/3", 0.25], ["Rb", "4f", "1/3", "2/3", 0.0504], ["Na", "4e", 0, 0, 0.1501], ["Cu", "2d", "1/3", "2/3", 0.75], ["P", "4f", "1/3", "2/3", 0.6339]], "relaxed_in": "r²SCAN+rVV10", "starting_structure": "a calculated one, made by putting other elements into a structure from the Materials Project or the Crystallography Open Database and relaxing it with the learned potential PET-OMat"}, "values": {"sites": {"Rb1": {"Vzz_1e21_V_per_m2": 3.36, "asymmetry": 0.0, "isotope": "87Rb", "quadrupole_coupling_size_MHz": 10.9, "highest_NQR_line_MHz": 5.43}, "Rb2": {"Vzz_1e21_V_per_m2": -0.94, "asymmetry": 0.0, "isotope": "87Rb", "quadrupole_coupling_size_MHz": 3.04, "highest_NQR_line_MHz": 1.52}, "Na": {"Vzz_1e21_V_per_m2": 1.8, "asymmetry": 0.0, "isotope": "23Na", "quadrupole_coupling_size_MHz": 4.52, "highest_NQR_line_MHz": 2.26}, "Cu": {"Vzz_1e21_V_per_m2": -12.1, "asymmetry": 0.0, "Vzz_axis": "along c (towards a neighbouring P)", "isotope": "63Cu", "quadrupole_coupling_size_MHz": 64.6, "highest_NQR_line_MHz": 32.3}, "P": {"Vzz_1e21_V_per_m2": -1.45, "asymmetry": 0.0}}}, "ground_state": {"method": "r²SCAN+rVV10", "program": "dft", "energy_above_hull_meV_per_atom": 18, "magnetic_order": "none"}, "notes_on_the_results": {"notes": ["By Löwdin's projections, Cu's d orbitals hold 9.79 electrons, and dxy + dx²−y² − (dxz + dyz)/2 − dz² is +0.15, with z along the axis of Vzz. These counts move charge from anions to cations, so they compare only between sites with like neighbours, and to about 0.03 electron. A positive imbalance makes Vzz more positive, but uneven p orbitals, which aren't counted, often outweigh it.", "The remaining notes are on the crystal's structure and ground state.", "At its size, the gap in r²SCAN+rVV10 is typically 20 to 40% too narrow, by our tests, and can be under half the real one."]}, "run_times": {"this_property": ["r²SCAN+rVV10 single point with electric field gradients (16 atoms, 98 k-points): 49 s on 4 vCPUs (Intel Xeon).", "r²SCAN+rVV10 single point (16 atoms, 98 k-points): 45 s on 4 vCPUs (Intel Xeon).", "Together these used 6.3 vCPU-minutes."]}}